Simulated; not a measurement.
{"formula": "Y3Ru2Ge3", "space_group": "Cmcm", "property": "phonon-limited electrical resistivity", "method": {"name": "Harmonic phonons and their coupling to the electrons by linear response in r²SCAN, without spin–orbit coupling, and then the Boltzmann equation, whose result our own script scales to the converged plasma energy", "program": "dft", "known_error": "In our tests it gave 0.35 to 1.6 times the measured resistivities of 37 compounds, and typically 0.85 times."}, "notes": ["The mesh of phonons stands for a supercell 13 Å wide. The electrons' smearing of 0.4 eV, with which the phonons were calculated, can hide a weak charge-density wave. For the sums over the Fermi surface, the phonons and their coupling were interpolated onto a much denser mesh.", "The resistivity that is given without an axis is the inverse of the conductivity's mean over directions, the mean free path is a mean too, and the plasma energy a root mean square.", "In our tests on 20 superconductors, λ in r²SCAN was typically 1.5 times the value inferred from experiment."], "caution": "Some of these results are doubtful; see the notes after them.", "structure": {"cell": {"a": 4.248, "b": 10.845, "c": 13.95}, "sites": [["Y", "4c", 0, 0.1457, 0.25], ["Y", "8f", 0, 0.4208, 0.1125], ["Ru", "8f", 0, 0.2863, 0.5819], ["Ge", "4c", 0, 0.8345, 0.25], ["Ge", "8f", 0, 0.1181, 0.0406]], "relaxed_in": "r²SCAN", "starting_structure": "a calculated one from the Open Quantum Materials Database"}, "values": {"resistivity_300K_microohm_cm": 78, "resistivity_by_axis_300K_microohm_cm": {"a": 48, "b": 120, "c": 110}, "resistivity_rise_300K_percent_per_K": 0.36, "resistivity_77K_microohm_cm": 13, "resistivity_of_8nm_wire_along_best_of_three_axes_300K_microohm_cm": 69, "current_weighted_mean_free_path_300K_nm": 4.6, "drude_lifetime_300K_fs": 13, "electronic_thermal_conductivity_by_wiedemann_franz_300K_W_per_m_K": 9.4, "plasma_energy_eV": 2.2, "plasma_energy_by_axis_eV": {"a": 2.8, "b": 1.8, "c": 1.8}, "root_mean_square_fermi_speed_1e6_m_per_s": 0.3, "states_of_both_spins_at_fermi_level_per_eV_per_atom": 0.41, "electron_phonon_coupling_lambda": 0.37, "transport_electron_phonon_coupling": 0.36, "phonon_energy_below_which_half_of_the_transport_coupling_lies_meV": 15, "phonon_energy_below_which_half_of_the_resistivity_at_77K_lies_meV": 14}, "ground_state": {"method": "r²SCAN", "program": "dft", "energy_above_hull_meV_per_atom": 5, "magnetic_order": "none"}, "notes_on_the_results": {"notes": ["In μΩ cm, the resistivity is 1207 times the transport coupling, λ_tr, over the square of the plasma energy in eV, times 0.96 for how fully 300 K excites the phonons, and times 0.88 for the rest: the current favours the states that scatter least, and the bands change within kT of the Fermi level. The rise with temperature and the value at 77 K are by Ziman's formula, which at 77 K lay 10 to 80% above the full Boltzmann equation in our tests.", "The wire is a square one along a, the best of three directions at right angles, whose walls scatter every electron diffusely. Wires in other directions may differ: in our two tests on cubic metals, they gave up to 7% more in NiAl, and about twice as much in ReO₃.", "The mean free path isn't scaled to the converged plasma energy, and its convergence with the mesh for the Fermi surface wasn't checked. With an eighth of the points on the mesh for the Fermi surface, the resistivity comes out within 1%, and the wire's differs by under 1%. The full mesh's density of states is within 3% of the converged one. The phonons' own mesh wasn't refined. The phonons were calculated directly at none of the wavevectors that would double the primitive cell, so an instability there could be missed."]}, "run_times": {"this_property": ["r²SCAN single point (16 atoms, 40 k-points): 11 s on 4 vCPUs (Intel Xeon).", "r²SCAN single point (16 atoms, 288 k-points): 13 s on 16 vCPUs (Intel Xeon).", "r²SCAN relaxation (16 atoms, 180 k-points, 2 steps): 10 s on 16 vCPUs (AMD EPYC).", "r²SCAN DFPT electron–phonon coupling with its ground state, Boltzmann resistivity and Eliashberg equations (16 atoms, 243 k-points, 9-point q-mesh, 4,608-point fine k- and q-mesh): 43 min on 60 vCPUs (Intel Xeon).", "Together these used 43 vCPU-hours."]}}